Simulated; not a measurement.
{"formula": "SrSnGe2S6", "space_group": "C2/c", "property": "band gap", "method": {"name": "HSE06, without phonons or spin–orbit coupling, but for the values that name the coupling", "program": "dft", "known_error": "In our tests on 150 semiconductors to which it gave 1 to 4 eV, HSE06 missed the measured gap by 0.3 eV on average, and was up to about 1 eV too narrow in ionic ones."}, "notes": ["HSE06's band edges were sought on its k-mesh, at points where the ground state's bands lie at or near their edges, and where its own levels pointed to a narrower gap. So a place that symmetry doesn't fix is usually taken from those bands, and is only rough.", "The change that spin–orbit coupling makes to the gap is from HSE06 made self-consistent with it.", "Coordinates of k are in the reciprocal axes of the conventional cell."], "values": {"band_gap_eV": 2.05, "gap_type": "indirect", "valence_top_at": "zone-boundary point k = (1, 0, 0)", "conduction_bottom_at": "near k = (0.43, 0, −0.1)", "least_direct_gap_eV": 2.14, "least_direct_gap_at": "near k = (0.87, 0, 0.06)", "band_gap_with_spin_orbit_eV": 2.05, "least_direct_gap_with_spin_orbit_eV": 2.13}, "structure": {"cell": {"a": 13.066, "b": 11.528, "c": 6.978, "beta": 107.05}, "sites": [["Sr", "4e", 0, 0.1149, 0.25], ["Sn", "4e", 0, 0.7066, 0.25], ["Ge", "8f", 0.2131, 0.4138, 0.2334], ["S", "8f", 0.1104, 0.0961, 0.6762], ["S", "8f", 0.1429, 0.448, 0.4947], ["S", "8f", 0.1512, 0.2454, 0.1221]], "relaxed_in": "r²SCAN+rVV10", "starting_structure": "a calculated one from the Alexandria database"}, "ground_state": {"method": "r²SCAN+rVV10", "program": "dft", "energy_above_hull_meV_per_atom": 94, "band_gap_eV": 1.51, "band_gap_with_spin_orbit_eV": 1.51, "magnetic_order": "none"}, "run_times": {"this_property": ["HSE06 single point with band energies (20 atoms, 24 k-points, bands at 5 k-points): 28 s on 32 vCPUs (Intel Xeon).", "HSE06 single point with band energies (20 atoms, 9 k-points, bands at 3 k-points): 18 s on 16 vCPUs (AMD EPYC).", "HSE06+SOC single point with band energies (20 atoms, 9 k-points, bands at 3 k-points): 89 s on 32 vCPUs (Intel Xeon).", "Together these used 67 vCPU-minutes."]}}